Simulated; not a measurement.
{"formula": "CaTa4O11", "space_group": "P6_322", "property": "the electronic and static permittivities, Born charges and optical vibrations at Γ", "method": {"name": "the dielectric response, starting from the crystal as relaxed in HSE06", "program": "our DFT code", "run_in": "HSE06", "as_run": ["Our DFT code calculated the response to a field and the vibrations at Γ by perturbation theory in HSE06, for the relaxed crystal. The force constants come from a coarser k-mesh than usual, and are corrected by the change that r²SCAN shows between the two."], "by_quantity": ["birefringence: HSE06, of the electrons alone, at long wavelengths; in size", "refractive index: HSE06, of the electrons alone, at long wavelengths"], "in_general": "Perturbation theory gives the electronic permittivity and, except in most magnets, the Born charges. Where it can't take the ground state's functional, another stands in. Harmonic vibrations give the ions' part. Against measurements, r²SCAN's electronic permittivity was typically 5% off (HSE06's 2%), at worst 31% high or 66% low, and the top frequency 3%. Across 120 crystals, r²SCAN's static permittivity was typically 4% off below 20, and 21% above. Our DFT code gives the electrons' response and force constants. A repeat uses VASP. Our own scripts take slopes where runs give only forces or Berry phases, impose symmetry and sum rules, find the modes, and apply Gonze and Lee's formulas."}, "notes": ["Our DFT code calculated the response to a field and the vibrations at Γ by perturbation theory in HSE06, for the relaxed crystal. The force constants come from a coarser k-mesh than usual, and are corrected by the change that r²SCAN shows between the two."], "structure": {"cell": {"a": 6.213, "c": 12.27}, "sites": [["Ca", "2c", "1/3", "2/3", 0.25], ["Ta", "2d", "1/3", "2/3", 0.75], ["Ta", "6g", 0.6415, 0, 0], ["O", "4f", "1/3", "2/3", 0.0339], ["O", "6g", 0.2459, 0, 0], ["O", "12i", 0.0547, 0.4348, 0.6556]], "relaxed_in": "HSE06", "starting_structure": "a measured one from the Crystallography Open Database"}, "values": {"electronic_permittivity": 4.37, "static_permittivity": 36.6, "refractive_index": 2.09, "birefringence": 0.054, "lowest_optical_vibration_at_Γ_in_cm⁻¹": 64, "highest_vibration_at_Γ_without_the_longitudinal_shift_in_cm⁻¹": 917, "highest_vibration_at_Γ_with_the_longitudinal_shift_in_cm⁻¹": 919}, "notes_on_the_results": {"notes": ["Electronic permittivity ε∞, with the ions held: 4.29 in the plane of a and b and 4.52 along c, with a mean of 4.37. Well below the gap and above the vibrations, the mean gives a refractive index of 2.090, and the birefringence is 0.054, with the higher index for a field along c.", "Born charges in e, as means over directions: Ca +2.51, Ta1 +7.39 (principal values +6.18, +6.18 and +9.80), Ta2 +6.99 (principal values +6.07, +6.68 and +8.21), O1 −2.70 (principal values −3.31, −3.31 and −1.47), O2 −2.84 (principal values −5.37, −2.17 and −0.98), O3 −2.83 (principal values −5.49, −1.94 and −1.05).", "Static permittivity, with the ions free and the cell held: 30.9 in the plane of a and b and 48.1 along c, with a mean of 36.6. Of the 32.2 that the ions add to the mean, 6.57 comes from the vibration at 173 cm⁻¹ (kinetic energy 46% Ca, 38% O and 15% Ta), 6.19 from that at 117 cm⁻¹ (59% Ta, 24% Ca and 18% O) and 3.80 from that at 279 cm⁻¹ (66% O and 34% Ta). The polar vibrations' mean frequency, weighted by what each adds and taken over inverse squares, is 168 cm⁻¹.", "Optical vibrations at Γ, without the longitudinal shift, run from 64 to 917 cm⁻¹, and number 93. The lowest one's kinetic energy is 90% Ta, and the highest one's 100% O. With the field that a long polar wave brings, the highest frequency in any direction is 919 cm⁻¹."]}, "run_times": {"this_calculation": ["Our DFT code, HSE06 DFPT Γ-point phonons with their ground state (32 atoms, 18 k-points): 5.2 min on 32 vCPUs (AMD EPYC).", "Our DFT code, r²SCAN DFPT Γ-point phonons with their ground state, 2 runs (32 atoms): 32 s (18 k-points) and 60 s (32 k-points) on 16 vCPUs (AMD EPYC).", "Our DFT code, HSE06 single point (32 atoms, 18 k-points): 74 s on 16 vCPUs (Intel Xeon).", "Our DFT code, HSE06 DFPT permittivity and Born charges with their ground state (32 atoms, 18 k-points): 3.6 min on 32 vCPUs (AMD EPYC).", "Together these used 5.4 vCPU-hours."]}}